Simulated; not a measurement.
{"conductor": "RuAl (CsCl type)", "grain_boundary": "asymmetric 52.2° boundary (3 -4 0)/(2 -11 10) (Σ75)", "guest": "C", "series": ["C at the asymmetric 52.2° boundary (3 -4 0)/(2 -11 10) (Σ75) of RuAl (CsCl type)", "4.5 guests per nm² at the asymmetric 52.2° boundary (3 -4 0)/(2 -11 10) (Σ75) of RuAl (CsCl type)"], "method_of_the_energies": "Plane-wave PAW DFT in our DFT code, at 0 K, without vibrations or spin–orbit coupling. The periodic cell has 322 atoms, and two boundaries about 16 Å apart, which an inversion makes alike. r²SCAN relaxed its atoms (to 0.015 eV/Å, on a coarser mesh, and without the program's test for saddles) and its third vector. The energies are single points on a mesh of 16 k-points in the whole zone, in a single layer along the normal, with a Gaussian smearing of 0.15 eV extrapolated to none, and with the search for lower electronic states on. Those in PBEsol and RPBE are on r²SCAN's structures, scaled evenly to each method's own bulk volume. The plane waves fade out smoothly around 540 eV in r²SCAN, 510 eV in PBEsol and 510 eV in RPBE. The segregation energy is the mean cost of moving a guest to the boundary from the perfect crystal, so a negative one favours the boundary. In the perfect crystal the guest is taken as an added atom, and has the lowest of 2 forms that r²SCAN relaxed, in holes that a learned potential proposed. That cell is fixed, and has 144 sites and 70 k-points. Any of the host's formula units that are gained or lost count at the bulk's energy. The clean boundary has the same cutoffs and k-points.", "method_of_the_resistance": "Landauer transmission at zero bias between two semi-infinite perfect crystals, from plane-wave PAW DFT in our DFT code, in r²SCAN, PBEsol and LAK (the meta-GGA of Lebeda, Aschebrock and Kümmel), all on one structure. The junction's potential comes from a slab of 464 atoms, with about 15 Å or more of each crystal, k-points that span 38 Å or more, a Gaussian smearing of 0.1 eV and no search for lower electronic states. Each crystal's potential comes from a bulk run of its own. The plane waves fade out smoothly around 540 eV in r²SCAN, 510 eV in PBEsol and 570 eV in LAK. The conductance per area, G, is averaged over the electrons' energies at 300 K, with the atoms at rest, and is summed over 50 inequivalent k-points in r²SCAN, on a fixed mesh of 12×8. With G₁ and G₂ the perfect crystals' ballistic conductances, the specific resistance is 1/G − (1/G₁ + 1/G₂)/2, a formula that takes the arriving electrons' directions to be randomised. 1 fΩ m² is 10⁻¹⁵ Ω m². The junction is one boundary of the periodic cell, cut midway to the next on each side, and not relaxed again. The program's second, refined self-consistent run was left out.", "structure_found_by": "The clean boundary is the lowest that r²SCAN relaxed after a search on learned potentials. Each of its repeats was given 6 guests. 4 independent searches, and one more from their best, made 10,958 trials on the learned NEP89 and PET-MAD-XS, many with annealing, that varied the guests' places and the host's atoms. The learned PET-MAD ranked the best, and another learned potential annealed the lowest again. r²SCAN relaxed 22 candidates, and this is the lowest that ended soundly, as the relaxation's mesh ranked them. No larger repeat was tried, and the search kept the boundary to a layer about 10 Å thick. The host could rebuild, so the added resistance includes any change of the host's own form, and the segregation energy any gain that the clean boundary's search had missed.", "tests": "For three lone O and C atoms at such boundaries in Ru and Cu, finer meshes at the boundary changed the segregation energy by at most 0.025 eV (2.5%). A finer sum over k-points, with 15 Å of each crystal in place of 11, changed the added resistance by at most 3% of itself. Thicker grains weren't tested with a guest. Without one, grains about 1.7 times as thick changed the resistance by 7% in MoSi2, by 4% in Cu and by under 2% in seven other conductors. On 15 ordered grain boundaries in 11 conductors, 25 Å of each crystal in the slab changed the resistance by at most 0.5%. As a second code, SIESTA with TBtrans repeated 21 of our smaller general boundaries and faults in PBEsol, on the same structures and by the same formula. Of those, 9 had guests, and all were drawn at random. Our DFT code's whole resistance differed from SIESTA's by a median 0.9%, and by at most 19%.", "lab_check": "We found no usable measurement of what a known amount of an impurity adds to a boundary's resistance. On elemental metals' clean boundaries this method missed its lab check, as in earlier studies, since real polycrystals resisted up to several times as much. These energies haven't been compared with measurements.", "geometry": {"chosen": "At random, from the boundaries with unlike planes on the two sides that fit a small periodic cell, are turned by over 15° and lie over 10° from a symmetric one, leaving out those near Σ3 to Σ11. It stands for a general boundary, but isn't a draw from a real film's.", "lower grain": {"plane": "(3 -4 0)", "along_x": "[0 0 -1]"}, "upper grain": {"plane": "(2 -11 10)", "along_x": "[-1 -2 -2]"}, "disorientation_deg": 52.2, "that_smallest_equivalent_rotation's_axis_from_the_boundary's_normal_deg": 90, "sigma": 75, "largest_strain_of_either_grain_in_the_plane_percent": 0.0, "r²SCAN_lattice_constants_A": [2.983, 2.983, 2.983]}, "doubts": ["Some of these results are doubtful; see the notes after them."], "guests_per_nm2": 4.5, "segregation_energy_eV": {"r²SCAN": -1.23, "PBEsol": -1.26, "RPBE": -1.16}, "resistance": {"r²SCAN": {"specific_resistance_fOhm_m2": 1.92, "conductance_per_fOhm_m2": 0.3763, "perfect_crystal's_ballistic_conductance_per_fOhm_m2": {"lower grain": 1.36, "upper grain": 1.36}, "percent_of_channels_reflected": {"lower grain": 72.3, "upper grain": 72.4}, "percent_that_must_reflect_for_want_of_a_channel_at_the_same_wavevector_of_this_cell": {"lower grain": 4.0, "upper grain": 4.0}, "change_in_the_resistance_on_every_other_k_point_percent": -0.2}, "PBEsol": {"specific_resistance_fOhm_m2": 1.83, "conductance_per_fOhm_m2": 0.3894, "perfect_crystal's_ballistic_conductance_per_fOhm_m2": {"lower grain": 1.36, "upper grain": 1.37}, "percent_of_channels_reflected": {"lower grain": 71.4, "upper grain": 71.5}, "percent_that_must_reflect_for_want_of_a_channel_at_the_same_wavevector_of_this_cell": {"lower grain": 4.0, "upper grain": 4.0}, "change_in_the_resistance_on_every_other_k_point_percent": -0.2}, "LAK": {"specific_resistance_fOhm_m2": 2.03, "conductance_per_fOhm_m2": 0.3619, "perfect_crystal's_ballistic_conductance_per_fOhm_m2": {"lower grain": 1.35, "upper grain": 1.36}, "percent_of_channels_reflected": {"lower grain": 73.2, "upper grain": 73.4}, "percent_that_must_reflect_for_want_of_a_channel_at_the_same_wavevector_of_this_cell": {"lower grain": 4.0, "upper grain": 4.0}, "change_in_the_resistance_on_every_other_k_point_percent": 0.6}}, "its_range_across_methods_as_percent_of_their_mean": 9.9, "resistivity_that_one_such_boundary_across_a_line_every_10_nm_would_add_uOhm_cm": {"r²SCAN": 19.2, "PBEsol": 18.3, "LAK": 20.3}, "the_clean_boundary": {"r²SCAN_energy_J_m2": 1.7, "specific_resistance_fOhm_m2": {"r²SCAN": 1.34, "PBEsol": 1.28, "LAK": 1.41}}, "added_resistance": {"fOhm_m2": {"r²SCAN": 0.58, "PBEsol": 0.56, "LAK": 0.61}, "as_percent_of_the_clean": {"r²SCAN": 43.4, "PBEsol": 43.4, "LAK": 43.4}, "agreement": "Every method has the resistance rise.", "fOhm_m2_on_every_other_k_point": {"r²SCAN": 0.59, "PBEsol": 0.56, "LAK": 0.63}}, "the_boundary": {"about": "In r²SCAN, against the perfect crystal with as many atoms. An atom is disturbed if its dozen or so nearest neighbours lie, as a root mean square, over 0.26 Å from their places on either side, where one of the wrong element counts as missing. Those counts, the distances and the holes are of the host's atoms alone. A guest's neighbours reach to 1.25 times its shortest bond to another element, allowing for the atoms' sizes.", "guests": [{"height_over_the_boundary's_plane_A": -0.5, "neighbours_A": [["Ru", 1.95], ["Ru", 1.97], ["Ru", 2.0], ["Ru", 2.03], ["Al", 2.08], ["Al", 2.12]], "Voronoi_volume_A3": 8.4}, {"height_over_the_boundary's_plane_A": 0.6, "neighbours_A": [["Ru", 1.93], ["Ru", 1.96], ["Ru", 1.97], ["Ru", 2.06], ["Al", 2.11]], "Voronoi_volume_A3": 9.0}, {"height_over_the_boundary's_plane_A": 0.9, "neighbours_A": [["Ru", 1.99], ["Ru", 2.03], ["Ru", 2.05], ["Ru", 2.12]], "Voronoi_volume_A3": 9.4}, {"height_over_the_boundary's_plane_A": -1.8, "neighbours_A": [["Ru", 1.98], ["Ru", 2.04], ["Ru", 2.04], ["Ru", 2.09], ["Ru", 2.15], ["Al", 2.17]], "Voronoi_volume_A3": 9.3}, {"height_over_the_boundary's_plane_A": 0.7, "neighbours_A": [["Ru", 1.99], ["Ru", 2.04], ["Ru", 2.08], ["Al", 2.09], ["Ru", 2.17]], "Voronoi_volume_A3": 10.2}, {"height_over_the_boundary's_plane_A": -0.5, "neighbours_A": [["Ru", 1.98], ["Ru", 2.04], ["Ru", 2.06], ["Ru", 2.08], ["Al", 2.11]], "Voronoi_volume_A3": 9.4}], "the_guest_in_the_bulk": {"sort": "an added atom", "neighbours_A": [["Al", 1.93], ["Al", 1.93], ["Ru", 2.02], ["Ru", 2.02], ["Ru", 2.02], ["Ru", 2.02]], "Voronoi_volume_A3": 7.9}, "with_the_guests": {"repeat's_area_A2": 133.5, "excess_volume_A3_per_A2": 0.6, "disturbed_atoms_per_nm2": 37.5, "thickness_of_their_layer_A": 6.2, "change_in_pairs_within_2.78_A_per_nm2": {"Al–Al": 4.5, "Al–Ru": -37.5, "Ru–Ru": 4.5}, "shortest_distances_A": {"Al–Al": {"here": 2.53, "in_the_bulk": 2.98}, "Al–Ru": {"here": 2.39, "in_the_bulk": 2.58}, "Ru–Ru": {"here": 2.56, "in_the_bulk": 2.98}}, "roomiest_hole's_distance_to_its_atoms_A": {"here": 2.26, "in_the_bulk": 1.67}}, "clean": {"repeat's_area_A2": 133.5, "excess_volume_A3_per_A2": 0.36, "disturbed_atoms_per_nm2": 35.2, "thickness_of_their_layer_A": 5.2, "change_in_pairs_within_2.78_A_per_nm2": {"Al–Al": 6.7, "Al–Ru": -33.0, "Ru–Ru": 10.5}, "shortest_distances_A": {"Al–Al": {"here": 2.46, "in_the_bulk": 2.98}, "Al–Ru": {"here": 2.38, "in_the_bulk": 2.58}, "Ru–Ru": {"here": 2.37, "in_the_bulk": 2.98}}, "roomiest_hole's_distance_to_its_atoms_A": {"here": 2.21, "in_the_bulk": 1.67}}}, "structure": {"repeat_in_the_plane_A": [[8.9491, 0.0, 0.0], [-2.983, 14.9152, 0.0]], "lower_crystal": {"fills_the_heights_below_A": -0.149, "vectors_A": [[-2.983, 0.0, 0.0], [0.0, -14.9152, 0.0], [0.0, -4.1763, 0.5966]], "atoms_A": [["Ru", 4.475, 7.458, 0.0], ["Al", 2.983, 9.546, -0.298]]}, "atoms_between_A": [["Ru", 4.477, 7.455, -0.003], ["Ru", -1.492, 7.458, 0.0], ["Ru", 1.489, 7.46, 0.003], ["Al", 5.971, 5.367, 0.286], ["Al", 2.98, 5.371, 0.287], ["Al", 0.005, 5.371, 0.292], ["Ru", 7.462, 3.285, 0.612], ["Ru", 1.491, 3.281, 0.612], ["Ru", 4.469, 3.289, 0.614], ["Al", -0.012, 1.192, 0.898], ["Al", 5.971, 1.2, 0.898], ["Al", 2.981, 1.193, 0.903], ["Ru", 1.492, 14.019, 1.185], ["Ru", 4.468, 14.022, 1.189], ["Ru", -1.499, 14.017, 1.19], ["Al", 0.001, 11.923, 1.454], ["Al", 5.948, 11.929, 1.47], ["Al", 2.994, 11.928, 1.473], ["Ru", -1.498, 9.845, 1.799], ["Ru", 1.503, 9.845, 1.802], ["Ru", 4.476, 9.84, 1.808], ["Al", 3.012, 7.749, 2.088], ["Al", 0.004, 7.758, 2.09], ["Al", 5.965, 7.751, 2.098], ["Ru", 4.485, 5.654, 2.371], ["Ru", 1.505, 5.669, 2.377], ["Ru", 7.465, 5.659, 2.385], ["Al", 2.966, 3.58, 2.712], ["Al", -0.005, 3.581, 2.714], ["Al", 5.978, 3.585, 2.72], ["Ru", 1.467, 1.484, 2.977], ["Ru", 4.477, 1.507, 2.984], ["Ru", 7.438, 1.491, 3.011], ["Al", 0.003, 14.334, 3.256], ["Al", 2.969, 14.323, 3.28], ["Al", 5.932, 14.32, 3.283], ["Ru", -1.502, 12.224, 3.523], ["Ru", 1.484, 12.217, 3.534], ["Ru", 4.467, 12.23, 3.574], ["Al", 0.005, 10.145, 3.894], ["Al", 5.952, 10.146, 3.91], ["Al", 3.0, 10.15, 3.937], ["Ru", 1.534, 8.075, 4.152], ["Ru", -1.478, 8.076, 4.171], ["Ru", 4.494, 8.047, 4.208], ["Al", 0.028, 5.957, 4.428], ["Al", 5.986, 5.955, 4.45], ["Al", 3.021, 5.949, 4.452], ["Ru", 4.466, 3.875, 4.796], ["Ru", 1.467, 3.859, 4.817], ["Ru", 7.463, 3.855, 4.85], ["Al", 2.949, 1.814, 5.038], ["Al", -0.031, 1.79, 5.092], ["Al", 5.936, 1.829, 5.131], ["Ru", -1.52, 14.653, 5.334], ["Ru", 1.473, 14.682, 5.372], ["Ru", 4.416, 14.651, 5.417], ["Al", -0.025, 12.626, 5.484], ["Al", 2.923, 12.511, 5.55], ["Al", 6.011, 12.51, 5.576], ["Ru", -1.448, 10.474, 6.041], ["Ru", 4.486, 10.419, 6.08], ["Ru", 1.429, 10.46, 6.108], ["Al", 0.092, 8.319, 6.17], ["Al", 6.04, 8.378, 6.28], ["Al", 3.014, 8.353, 6.293], ["Ru", 1.558, 6.251, 6.517], ["Ru", 7.545, 6.275, 6.522], ["Ru", 4.573, 6.271, 6.59], ["Al", 5.952, 4.267, 6.819], ["Al", 2.944, 4.19, 6.842], ["Al", 0.013, 4.204, 6.898], ["C", -0.069, 11.364, 7.25], ["Ru", 4.346, 2.194, 7.285], ["Al", 5.953, 14.776, 7.311], ["Ru", 1.38, 2.102, 7.317], ["Al", 2.909, 0.058, 7.352], ["Al", 5.855, 0.032, 7.491], ["Ru", 4.408, 12.798, 7.554], ["Ru", 1.436, 12.848, 7.619], ["Ru", 7.286, 2.183, 7.63], ["Ru", -1.437, 12.789, 7.75], ["Al", 5.971, 10.713, 8.155], ["Al", 3.0, 10.731, 8.166], ["Ru", -1.225, 8.783, 8.312], ["Al", 3.08, 6.337, 8.453], ["Al", 0.116, 6.513, 8.471], ["Ru", 1.629, 8.534, 8.515], ["Al", 6.289, 6.654, 8.532], ["Ru", 4.588, 8.562, 8.561], ["C", 5.615, 2.989, 8.573], ["C", -0.005, 1.506, 8.591], ["Ru", 0.369, 10.911, 9.13], ["Al", 5.718, 13.047, 9.579], ["Ru", 1.182, 0.231, 9.583], ["Ru", 4.35, 4.213, 9.598], ["Ru", 3.07, 13.378, 9.656], ["Al", 0.57, 14.074, 9.707], ["C", 3.114, 8.992, 9.729], ["Ru", 5.222, 1.351, 9.76], ["Al", 2.733, 2.236, 9.771], ["C", -1.533, 10.088, 9.788], ["Ru", 0.17, 2.901, 9.939], ["Al", 7.583, 0.669, 9.988], ["C", 2.076, 11.641, 10.003], ["Al", 6.72, 3.521, 10.289], ["Al", 1.539, 5.004, 10.463], ["Ru", -1.001, 5.701, 10.487], ["Ru", 3.013, 7.169, 10.689], ["Ru", 6.941, 8.403, 10.845], ["Al", 5.407, 6.292, 10.872], ["Al", 0.486, 7.752, 10.89], ["Ru", 6.195, 11.132, 11.113], ["Ru", 2.068, 9.855, 11.139], ["Al", 4.61, 9.158, 11.205], ["Al", -0.402, 10.432, 11.509], ["Ru", 1.117, 12.469, 11.534], ["Al", 3.709, 11.895, 11.564], ["Al", -1.323, 13.323, 11.674], ["Ru", 5.171, 13.953, 11.754], ["Ru", 3.154, 0.483, 11.787], ["Al", 2.63, 14.661, 11.878], ["Al", 0.666, 1.196, 11.981], ["Ru", 7.114, 1.851, 12.111], ["Al", 4.631, 2.533, 12.115], ["Ru", 2.168, 3.26, 12.143], ["Al", -0.358, 3.962, 12.382], ["Ru", 6.042, 4.597, 12.51], ["Al", 3.547, 5.355, 12.643], ["Ru", 1.09, 6.062, 12.703], ["Al", 7.526, 6.735, 12.834], ["Ru", 5.037, 7.436, 12.987], ["Al", 2.568, 8.129, 13.113], ["Ru", 0.085, 8.786, 13.187], ["Al", 6.557, 9.513, 13.274], ["Ru", 4.086, 10.231, 13.355], ["Al", 1.587, 10.906, 13.537], ["Ru", -0.908, 11.628, 13.572], ["Al", 5.595, 12.297, 13.677], ["Ru", 3.095, 13.001, 13.752], ["Al", 0.616, 13.731, 13.82], ["Ru", -1.853, 14.407, 13.918], ["Al", 7.589, 0.162, 14.026], ["Ru", 5.099, 0.881, 14.097], ["Al", 2.619, 1.571, 14.132], ["Ru", 0.144, 2.26, 14.257], ["Al", 6.599, 2.939, 14.409], ["Ru", 4.092, 3.638, 14.45], ["Al", 1.611, 4.336, 14.54], ["Ru", -0.888, 5.038, 14.681], ["Al", 5.577, 5.728, 14.809], ["Ru", 3.08, 6.43, 14.943], ["Al", 0.592, 7.116, 15.05], ["Ru", 7.051, 7.839, 15.153], ["Al", 4.563, 8.548, 15.272], ["Ru", 2.08, 9.219, 15.357], ["Al", -0.411, 9.925, 15.477], ["Ru", 6.054, 10.613, 15.578], ["Al", 3.569, 11.306, 15.659], ["Ru", 1.075, 12.021, 15.744], ["Al", -1.396, 12.703, 15.849], ["Ru", 5.073, 13.382, 15.942], ["Al", 2.593, 14.091, 16.017]], "upper_crystal": {"fills_the_heights_above_A": 16.066, "vectors_A": [[-8.9491, 0.0, 0.0], [2.983, -14.9152, 0.0], [3.9774, 1.3921, 0.1989]], "atoms_A": [["Ru", 8.062, -1.52, 15.917], ["Al", 5.576, -0.824, 16.017]]}}, "notes_on_the_results": {"doubts": ["The host has changed its form, which the added resistance includes. With the guests taken out again, r²SCAN relaxes it to 0.41 eV a repeat above the clean form, where it has 1.31 fΩ m² against the clean form's 1.34.", "Fewer than two of the independent searches ended on a form that r²SCAN puts within 0.03 J/m² of this one, so a lower one may well exist."]}, "run_times": ["search for the boundary's low forms, on the learned potentials NEP89, PET-MAD-XS and PET-MAD, 5 runs: 7,558 to 7,659 s each on 32 vCPUs (AMD EPYC).", "anneals by molecular dynamics, and relaxations with a learned potential, and not DFT, 2 runs (322 to 326 atoms): 647 to 690 s each on one shared H100.", "r²SCAN relaxation of a form of the boundary, in our DFT code, 22 runs (322 to 326 atoms): 207 to 1,068 s each on 32 vCPUs (AMD EPYC, AMD EPYC 9755, Intel Xeon).", "r²SCAN single points of the grains' perfect crystals, in our DFT code, 2 runs (2 atoms): 7 to 11 s each on one H200.", "r²SCAN relaxation of the clean boundary, in our DFT code (310 atoms): 16 s on one H200.", "relaxations of the guest in the perfect crystal's holes, on the learned potential PET-MAD (145 atoms): 98 s on 32 vCPUs (AMD EPYC).", "r²SCAN relaxation of the guest in the perfect crystal, in our DFT code, 2 runs (145 atoms): 13 to 14 s each on one H200.", "r²SCAN single point of the perfect supercell, in our DFT code, 2 runs (144 atoms): 10 to 57 s each on one H200.", "r²SCAN single point of the guest in the perfect crystal, in our DFT code (145 atoms): 65 s on one H200.", "PBEsol relaxation of the bulk, in our DFT code (2 atoms): 6 s on 16 vCPUs (AMD EPYC).", "PBEsol single point of the guest in the perfect crystal, in our DFT code (145 atoms): 35 s on one H200.", "PBEsol single point of the perfect supercell, in our DFT code (144 atoms): 30 s on one H200.", "RPBE relaxation of the bulk, in our DFT code (2 atoms): 6 s on 16 vCPUs (AMD EPYC).", "RPBE single point of the guest in the perfect crystal, in our DFT code (145 atoms): 37 s on one H200.", "RPBE single point of the perfect supercell, in our DFT code (144 atoms): 30 s on one H200.", "r²SCAN single point of the bicrystal with its guests, in our DFT code (322 atoms): 148 s on one H100.", "PBEsol single point of the bicrystal with its guests, in our DFT code (322 atoms): 68 s on one H100.", "PBEsol single points of the grains' perfect crystals, in our DFT code (2 atoms): 10 s on one H200.", "RPBE single point of the bicrystal with its guests, in our DFT code (322 atoms): 77 s on one H100.", "RPBE single points of the grains' perfect crystals, in our DFT code (2 atoms): 10 s on one H200.", "r²SCAN single point of the bicrystal, in our DFT code (310 atoms): 264 s on one H100.", "PBEsol single point of the bicrystal, in our DFT code (310 atoms): 63 s on one H200.", "RPBE single point of the bicrystal, in our DFT code (310 atoms): 69 s on one H200.", "r²SCAN transmission in our DFT code, 2 runs (458 to 464 atoms): 815 to 858 s each on one H100.", "PBEsol transmission in our DFT code (464 atoms): 741 s on one H100.", "LAK transmission in our DFT code (464 atoms): 1,001 s on one H100.", "r²SCAN transmission in our DFT code (458 atoms): 410 s on one H200.", "PBEsol transmission in our DFT code (458 atoms): 364 s on one H200.", "LAK transmission in our DFT code (458 atoms): 441 s on one H200.", "r²SCAN relaxation of the boundary with its guests taken out again, in our DFT code (310 atoms): 22 s on one H100."]}